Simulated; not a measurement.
{"formula": "AgAuAl2O4", "space_group": "P-6m2", "property": "lattice thermal conductivity", "of": {"temperature_K": 600}, "method": {"name": "the phonons' Boltzmann equation with three-phonon, four-phonon and isotope scattering, and wave-like tunnelling between branches, on forces from r²SCAN", "program": "The DFT code, phono3py 4.13 and FourPhonon 1.3, with our own scripts for the force constants", "known_error": "In our test of r²SCAN near 300 K on 44 crystals that are bonded in three dimensions, it lay typically 13% above single crystals' measured values and 50% above polycrystals', and one in ten was off by a factor of 2."}, "notes": ["Ag and Au are ordered here on sites with like surroundings, over which a real sample may mix them at random. The conductivity is the ordered model's. Scattering by disorder is left out, so the disordered alloy's may be several times lower, above all where it mixes unlike masses.", "The conductivity is a mean over directions, for the perfect lattice as it is at 0 K, whether or not that survives to this temperature.", "The force constants were fitted to the forces in 108 randomly displaced supercells, with Born charges found by perturbation theory with r²SCAN.", "The strongest bonds set the cubic forces' share, which says little of a loosely held atom.", "The carriers' medians are weighted by the heat that each mode carries, and that of the free path needn't be the product of the other two. These medians follow whichever modes still carry the heat, so more scattering can raise them.", "Branches are counted from the lowest at each wavevector.", "The phonons' mesh has 1,445 wavevectors, and a listed mode's share of the heat is that of all its equivalent wavevectors together. The modes nearest Γ also stand for the longer waves that the mesh misses, so their shares, and those of the lowest frequencies, depend on the mesh. The four-phonon rates are sampled at random, so the lifetime and share of a mode that is scattered mostly that way can be far off.", "Tunnelling between branches is in the conductivity, and is left out of the shares of the heat and of the medians.", "Wavevectors q are in the reciprocal axes of the conventional cell.", "The values leave out spin–orbit coupling.", "The remaining notes are on the crystal's structure and ground state.", "r²SCAN puts Cu's and Ag's filled d levels too high, so such a compound's gap is typically 0.8 to 1.5 eV too narrow, and can close."], "caution": "Some of these results are doubtful; see the notes after them.", "values": {"conductivity_W_per_m_K": 16, "conductivity_by_axis_W_per_m_K": {"a": 18, "b": 18, "c": 9.9}, "isotopically_pure_conductivity_W_per_m_K": 16, "conductivity_in_100_nm_grains_W_per_m_K": 12, "conductivity_by_axis_within_one_100_nm_grain_W_per_m_K": {"a": 16, "b": 16, "c": 6.2}, "frequency_below_which_heat_is_carried_in_100_nm_grains_cm-1": {"50%": 163, "90%": 414}, "percent_of_heat_by_the_lowest_three_branches_in_100_nm_grains": 23, "lattice_thermal_diffusivity_mm2_per_s": 4.5, "isochoric_heat_capacity_MJ_per_m3_K": 3.43, "heat_carriers": {"median_free_path_nm": 15, "median_speed_km_per_s": 4.2, "median_lifetime_ps": 4.3, "percent_of_heat_capacity_that_carries_half_the_heat": 5.7}, "frequency_below_which_heat_is_carried_cm-1": {"50%": 127, "90%": 391}, "percent_of_heat_by_frequency_cm-1": {"0 to 50": 13, "50 to 100": 23, "100 to 150": 19, "150 to 200": 7, "200 to 250": 7, "250 to 300": 7, "300 to 350": 6, "350 to 400": 8, "400 to 450": 4, "450 to 500": 2, "over 500": 4}, "percent_of_heat_by_branch": {"1": 9, "2": 10, "3": 9, "4": 6, "5": 10, "6": 5, "7 to 24": 51}, "modes_that_carry_the_most_heat": [{"branch": 5, "at": "q = (1/17, 0, 2/5)", "equivalent_wavevectors": 12, "frequency_cm-1": 84, "speed_km_per_s": 5.8, "lifetime_ps": 19, "percent_of_heat": 2.0}, {"branch": 3, "at": "q = (0, 0, 1/5)", "equivalent_wavevectors": 2, "frequency_cm-1": 44, "speed_km_per_s": 7.9, "lifetime_ps": 52, "percent_of_heat": 1.8}, {"branch": 2, "at": "q = (1/17, 1/17, 1/5)", "equivalent_wavevectors": 12, "frequency_cm-1": 46, "speed_km_per_s": 5.2, "lifetime_ps": 20, "percent_of_heat": 1.8}, {"branch": 1, "at": "q = (1/17, 0, 0)", "equivalent_wavevectors": 6, "frequency_cm-1": 14, "speed_km_per_s": 2.1, "lifetime_ps": 140, "percent_of_heat": 1.5}, {"branch": 3, "at": "q = (1/17, 0, 1/5)", "equivalent_wavevectors": 12, "frequency_cm-1": 50, "speed_km_per_s": 4.8, "lifetime_ps": 15, "percent_of_heat": 1.4}, {"branch": 2, "at": "q = (1/17, 0, 1/5)", "equivalent_wavevectors": 12, "frequency_cm-1": 39, "speed_km_per_s": 4.0, "lifetime_ps": 19, "percent_of_heat": 1.2}, {"branch": 7, "at": "q = (1/17, 0, 1/5)", "equivalent_wavevectors": 12, "frequency_cm-1": 105, "speed_km_per_s": 7.4, "lifetime_ps": 7.8, "percent_of_heat": 1.2}, {"branch": 2, "at": "q = (2/17, 0, 1/5)", "equivalent_wavevectors": 12, "frequency_cm-1": 49, "speed_km_per_s": 5.0, "lifetime_ps": 15, "percent_of_heat": 1.2}], "heat_capacity_weighted_anharmonic_linewidth_percent_of_frequency": 2.0, "cubic_forces_at_classical_thermal_displacements_percent_of_harmonic": 20, "four_phonon_percent_of_heat_carrying_phonons_scattering": 15, "tunnelling_percent_of_conductivity": 3}, "structure": {"cell": {"a": 2.89, "c": 12.245}, "sites": [["Ag", "1a", 0, 0, 0], ["Au", "1d", "1/3", "2/3", 0.5], ["Al", "2i", "2/3", "1/3", 0.2501], ["O", "2g", 0, 0, 0.1723], ["O", "2h", "1/3", "2/3", 0.3273]], "relaxed_in": "r²SCAN", "starting_structure": "a calculated one from the Open Quantum Materials Database"}, "ground_state": {"method": "r²SCAN", "program": "dft", "energy_above_hull_meV_per_atom": 11, "magnetic_order": "none"}, "notes_on_the_results": {"notes": ["The conductivity would be 32% higher without four-phonon scattering, and 4% lower in the relaxation-time approximation. The rise without four-phonon scattering is more than those collisions' share suggests, partly since it rests on modes with little other scattering, which are sampled coarsely.", "Our own correction for the longest sound waves, which phono3py's mesh samples poorly, gives 4% of the conductivity.", "The grains' walls are taken to scatter every phonon. The conductivity in grains includes 0.43 W/(m K) of tunnelling, which was calculated again with the walls' scattering added to the modes' widths. The values by axis within one grain include tunnelling.", "By the fitted force constants, the lowest optical mode at Γ is 58 cm⁻¹, moving the atoms mostly perpendicular to c, with 66% of its kinetic energy on Ag and 34% on Au; and the lowest mode of the waves that double the cell, at A, is 17 cm⁻¹, moving the atoms mostly perpendicular to c, with 68% of its kinetic energy on Au, 17% on O and 15% on Al. Under 40 cm⁻¹ the fit can be off by tens of cm⁻¹, and can hide a weak instability. A mode can be low because its atoms are heavy, so these shares needn't show which atom is held most loosely.", "A separate calculation of its harmonic spectrum, by frozen waves, found no imaginary mode at its own wavevectors."]}, "run_times": {"this_property": ["Drawing of randomly displaced supercells: 1 s on 4 vCPUs (AMD EPYC).", "r²SCAN single point, 56 runs: from 6 s to 18 s (both of those: 40 atoms, 24 k-points) on 16 vCPUs, summing to 10 min.", "r²SCAN single point, 56 runs: from 13 s (24 atoms, 32 k-points) to 27 s (32 atoms, 24 k-points) on 4 vCPUs (AMD EPYC), summing to 17 min.", "r²SCAN DFPT permittivity and Born charges with their ground state (8 atoms, 243 k-points, further k-points of its own for the field's response): 22 s on 4 vCPUs (AMD EPYC).", "phono3py and FourPhonon, phonon Boltzmann transport with three-phonon scattering and randomly sampled four-phonon processes, after a fit of force constants to given forces (8 atoms, 1,445 three-phonon q-points): 4.6 min on 16 vCPUs (AMD EPYC).", "Together these used 5.1 vCPU-hours."]}}